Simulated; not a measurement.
{"formula": "AgMnO3", "space_group": "Im-3", "property": "relaxed structure and formation energy", "method": {"name": "r²SCAN+U (U = 1.7 eV on Mn)", "program": "dft", "known_error": "On oxides and halides with a U in our tests, it missed measured formation enthalpies by 0.03 eV per atom and volumes by 1% on average. Its competing phases and elements may have used any of our builds. Put on one zero, their energies agreed within 0.13 meV per atom in nine of ten, but about one magnetic run in fifty ended in another state."}, "notes": ["A learned potential took the relaxation's first steps, and DFT finished it. No distortion of lower symmetry was looked for, except any that an order of spins or orbitals brings, so the crystal may be unstable against one.", "The hull is built from a list of measured and predicted phases of these elements, in the same method. Most of those were relaxed by a learned potential and then loosely by DFT, which in a few left the potential's cell as it was.", "The energies of the metals with a U, and of O₂, F₂ and Cl₂, each have a shift that is fitted to measured formation enthalpies.", "The states at the Fermi level are averaged over about 0.1 eV.", "A label such as Ag1 counts that element's sites, in the structure's order.", "The formation energy is relative to fcc Ag, Mn's fitted energy and O₂'s fitted energy.", "r²SCAN+U can choose the wrong magnetic order, or give one to a crystal that really has none."], "caution": "Some of these results are doubtful; see the notes after them.", "structure": {"cell": {"a": 7.454}, "sites": [["Ag", "2a", 0, 0, 0], ["Ag", "6b", 0, 0.5, 0.5], ["Mn", "8c", 0.25, 0.25, 0.25], ["O", "24g", 0, 0.1867, 0.3031]], "relaxed_in": "r²SCAN+U (U = 1.7 eV on Mn)", "before_relaxation": {"source": "a calculated one from the Open Quantum Materials Database", "space_group": "Im-3", "cell": {"a": 7.492}, "sites": [["Ag", "2a", 0, 0, 0], ["Ag", "6b", 0, 0.5, 0.5], ["Mn", "8c", 0.25, 0.25, 0.25], ["O", "24g", 0, 0.1867, 0.3017]]}}, "values": {"formation_energy_eV_per_atom": -1.127, "energy_above_hull_meV_per_atom": 66, "band_gap_eV": 0.0, "states_at_fermi_level_per_eV_per_atom": 0.19, "unenhanced_sommerfeld_coefficient_mJ_per_K2_per_mol_of_atoms": 0.44, "density_g_per_cm3": 6.76, "volume_Å3_per_atom": 10.35, "magnetic_order": "ferromagnetic", "kind_of_order_is_decided_in_this_method": true, "net_moment_μB_per_formula_unit": 3.5, "dimensions_of_bonding": 3, "is_polar": false, "nearest_neighbours_Å": {"Mn–O": 1.96, "Ag–O": 2.02}, "neighbours": {"Ag1": "12 O at 2.65 Å [AgO₁₂ icosahedron]", "Ag2": "8 O (4 at 2.02 and 4 at 2.76 Å) [AgO₄ square, angles 87 to 93°; 4 more O at 3.25 Å]", "Mn": "6 O at 1.96 Å [MnO₆ octahedron]", "O": "2 Mn at 1.96 Å and 3 Ag (1 at 2.02, 1 at 2.65 and 1 at 2.76 Å)"}, "shortest_distances_of_other_pairs_Å": {"Ag–Mn": 3.23, "Ag–Ag": 3.73, "Mn–Mn": 3.73}, "lowest_mixture_of_other_formulas": [{"formula": "MnO2", "space_group": "P4_2/mnm", "share_of_atoms": 0.6, "formation_energy_eV_per_atom": -1.836, "structure_is_from": "the Materials Project"}, {"formula": "AgO", "space_group": "P2_1/c", "share_of_atoms": 0.4, "formation_energy_eV_per_atom": -0.23, "structure_is_from": "the Materials Project"}], "energy_above_that_mixture_meV_per_atom": 66}, "notes_on_the_results": {"notes": ["Through its 12 O, Ag1 shares faces with 8 Mn, edges with 6 Ag, and corners with 12 Ag. Through its 8 O, Ag2 shares edges with 6 Ag and 8 Mn, and corners with 4 Ag. Through its 6 O, Mn shares faces with 2 Ag, edges with 6 Ag, and corners with 6 Mn (Mn–O–Mn 143°).", "Another structure of this formula, one from the Materials Project in space group R-3, lies 9 meV per atom below the crystal. That structure has a formation energy of −1.136 eV per atom and 11.2 Å³ per atom, and is listed with 10 atoms in its primitive cell. On its own mesh of k-points, that structure's gap is zero in r²SCAN+U (a full calculation may find another magnetic order, and a gap that differs by about 1 eV).", "Occupations of the d shells' natural orbitals, out of 1 for each spin, with U = 1.7 eV on Mn: Mn, majority 1.00, 0.99 × 2, 0.64 × 2 and minority 0.23 × 2, 0.10, 0.08 × 2.", "The electrons with a U may settle in several states, and this is the lowest that a search found in this cell.", "Its electrons could fill whole bands, but these overlap the next by at least 1.12 eV.", "The crystal comes out as a metal with its U, which suits insulators: a U favours moments, and an order of charges or orbitals that would open a gap can be missed."]}, "run_times": {"relaxation_and_ground_state": ["The learned potential PET-OMat, first guess at the structure, which DFT may not use (20 atoms): 12 s on 4 vCPUs (AMD EPYC).", "r²SCAN+U single point, 17 runs (20 atoms, spin-polarised): from 5 s (3×3×3 k-mesh, light settings) to 25 s (4×4×4 k-mesh) on 4 vCPUs (AMD EPYC), summing to 4.1 min.", "r²SCAN+U single point, 11 runs (spin-polarised): from 10 s (20 atoms, 5×5×5 k-mesh, light settings) to 3.4 min (80 atoms, 128 k-points) on 16 vCPUs (AMD EPYC), summing to 10 min.", "r²SCAN+U search for the lowest filling of the orbitals, 2 runs (20 atoms, 3×3×3 k-mesh, spin-polarised, light settings): 7 to 11 s each on 4 vCPUs (AMD EPYC).", "r²SCAN+U relaxation, 5 runs (spin-polarised): from 18 s (20 atoms, 6×6×6 k-mesh, 5 steps) to 5.0 min (80 atoms, 128 k-points, 5 steps) on 16 vCPUs (AMD EPYC), summing to 9.5 min.", "r²SCAN+U single point with band energies, 2 runs (20 atoms, 8×8×8 k-mesh, spin-polarised): 12 s (bands at 2 k-points) and 20 s (bands at 64 k-points) on 16 vCPUs (AMD EPYC).", "Together these used 5.7 vCPU-hours."]}}